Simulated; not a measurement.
{"formula": "LaAg2CuF8", "space_group": "P-1", "property": "plasma frequency and Fermi velocity", "method": {"name": "r²SCAN+U (U = 3 eV on Cu)", "program": "The DFT code and BoltzTraP2 26.3.1", "known_error": "In our tests on 28 metals, its plasma frequencies missed the measured ones by 13% in the median and were mostly too high, most of all in the magnets Fe and FeSn, at 1.7 and 2.6 times the measured."}, "notes": ["BoltzTraP2 interpolated the bands from 1598 irreducible k-points. The sums over the Fermi surface are at 300 K, without spin–orbit coupling. The plasma frequency is Drude's, unscreened. All electrons are taken to have one mean free path λ, which isn't calculated. Correlations that make electrons heavier are left out.", "These figures depend on the U, and this method can leave a real Mott insulator metallic.", "These are the figures of the magnetic order that is given, and can change much with that order.", "The remaining notes are on the crystal's structure and ground state.", "r²SCAN+U can choose the wrong magnetic order, or give one to a crystal that really has none."], "caution": "The crystal's structure or ground state is in some doubt; see the notes after the results.", "structure": {"cell": {"a": 4.086, "b": 5.289, "c": 8.054, "alpha": 88.92, "beta": 89.72, "gamma": 87.11}, "sites": [["Ag", "2i", 0.4648, 0.49, 0.2727], ["La", "1a", 0, 0, 0], ["Cu", "1b", 0, 0, 0.5], ["F", "2i", 0.0416, 0.3519, 0.8133], ["F", "2i", 0.0477, 0.137, 0.287], ["F", "2i", 0.3668, 0.7597, 0.4735], ["F", "2i", 0.5001, 0.7672, 0.9425]], "relaxed_in": "r²SCAN+U (U = 3 eV on Cu)", "starting_structure": "a calculated one from the Alexandria database"}, "values": {"plasma_frequency_eV": 0.73, "rms_fermi_velocity_1e5_m_per_s": 0.83, "resistivity_times_mean_free_path_1e-16_ohm_m2": 80.7, "lowest_plasma_frequency_eV": 0.41, "highest_plasma_frequency_eV": 1.03, "resistivity_times_mean_free_path_along_best_axis_1e-16_ohm_m2": 42.5, "resistivity_times_mean_free_path_along_worst_axis_1e-16_ohm_m2": 198, "spin_polarisation_of_current_percent": 100}, "ground_state": {"method": "r²SCAN+U", "program": "dft", "energy_above_hull_meV_per_atom": 76, "magnetic_order": "ferrimagnetic", "kind_of_order_is_decided_in_this_method": false}, "notes_on_the_results": {"notes": ["The plasma frequency is 1.03 eV at 6° from the normal to the bc plane, 0.61 at 10° from [011] and 0.41 at 24° from the normal to the ac plane, with a root mean square of 0.73.", "The resistivity times λ is 42.5 × 10⁻¹⁶ Ω m² at 4° from the normal to the bc plane, 116 at 10° from [011] and 198 at 24° from the normal to the ac plane, with a harmonic mean of 80.7.", "The mean plasma frequency is 0.73 eV for the spin of the positive moments and 0.00 eV for the spin of the negative moments, which add in squares. In these sums the two spins have 0.43 and 0.00 states per eV and atom. With one relaxation time, the current's spin polarisation is 100%, in favour of the spin of the positive moments.", "The remaining notes are on the crystal's structure and ground state.", "The ground state's Fermi level lies about 0.2 eV below a gap of about 1.7 eV, with 1 hole between them for every 12 atoms.", "The crystal comes out as a metal with its U, which suits insulators: a U favours moments, and an order of charges or orbitals that would open a gap can be missed."]}, "run_times": {"this_property": ["r²SCAN+U single point with band energies, 7 runs (12 atoms, 504 k-points, spin-polarised): from 34 s (bands at 532 k-points) to 60 s (bands at 564 k-points) on 16 vCPUs (AMD EPYC), summing to 6.0 min.", "BoltzTraP2, band interpolation and Boltzmann transport, 3 runs (12 atoms, 2 bands): from 2 s (211 irreducible k-points) to 9 s (1,598 irreducible k-points) on 4 vCPUs (Intel Xeon), summing to 14 s.", "Together these used 96 vCPU-minutes."]}}